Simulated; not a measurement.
{"material": "amorphous SiO₂/largely crystalline HfO₂ with an oxide layer of 50% Ce and 50% Po", "family": "dipole layers between amorphous silica and largely crystalline hafnia", "design": {"dopant": "Ce", "codopant": "Po", "share": 50}, "added_cations_1e14_per_cm2": {"Ce": 3.63, "Po": 3.63}, "method": "Learned potentials made this structure. NEP89 quenched the two films, and PET-MAD relaxed them, and then, with every mass set to 25 u, melted the middle of the stack at 5000 K, held it at 3200 K for 4.5 ps, cooled it to 1400 K in 9 ps and then to 100 K, and relaxed it. r²SCAN at 500 eV (PAW, Γ point, dipole correction) then relaxed it for up to 12 steps, towards 0.12 eV/Å. Atoms tagged 0 stayed where the potentials put them, and those tagged 2 moved as one body. The undoped stacks' and crystalline oxides' values were calculated beforehand in the DFT code, with the same PAW files. A threshold shift is the vacuum step of a blank, which is the same stack with a layer of HfO₂, less this stack's.", "check_against_measurements": "This method missed its check: for six elements, differences between mean shifts were 0.32 V off, where 0.25 was allowed and predicting no change gives 0.44. That supports a large change's direction, and not its size. The other quantities are unchecked. No measured shift was compared for Ce. No measured shift was compared for Po.", "limits": "There is no silicon channel, gate metal or fixed charge, and the layer was put at the interface by hand. The potentials have no explicit long-range electrostatics. PET-MAD's energies favour large dipoles more than r²SCAN's do, so it probably exaggerates differences between layers. The slab's free faces can set its gap. The melt's height is fixed by an assumed volume for each oxide, which the added thickness mostly repeats.", "note": "This is one small glass. Its step scatters from glass to glass by 0.6 to 1.2 V, depending on the layer, so only the mean of many is a prediction. A state's shares are as the DFT code divides it among the atoms, and another division would give other shares.", "zero_of_the_shifts": "The blank only adds HfO₂ to HfO₂, which should shift nothing, yet its vacuum step lies 0.26 ± 0.05 V from that of the stack with no layer, for an unknown cause. So the zero of these shifts is unsure by about that much, and those from the blank were mostly more negative than the measured ones.", "threshold_shift_of_all_cells_V": {"mean": -0.741, "standard_error": 0.06, "cells": 122, "mean_from_the_stack_with_no_layer": -0.474}, "r2SCAN": {"vacuum_step_hafnia_less_silica_eV": -0.991, "slab_gap_eV": 1.149, "highest_filled_state_shares": {"O": 0.92, "Si": 0.0, "Hf": 0.05, "Po": 0.02, "Ce": 0.01}, "lowest_empty_state_shares": {"O": 0.05, "Si": 0.0, "Hf": 0.0, "Po": 0.0, "Ce": 0.95}, "threshold_shift_V": -0.437, "largest_force_left_eV_per_angstrom": 0.275, "dopants": {"Ce": {"effective_coordination_number": 5.48, "oxygen_bond_angstrom": 2.248, "share_of_its_oxygens_on_Si": 0.14, "share_of_its_oxygens_on_Hf": 0.73}, "Po": {"effective_coordination_number": 4.51, "oxygen_bond_angstrom": 2.168, "share_of_its_oxygens_on_Si": 0.22, "share_of_its_oxygens_on_Hf": 0.67}}, "Si_O_Si_bridges": 43, "oxygens_on_one_Si": 9, "O_O_bonds": 0}, "structure_from_the_learned_potentials": {"cell_angstrom": [10.5, 10.5, 30.0], "elements": "O Si Si Si O O O Si O O O Si Si O Si O Si Si Si O Si O O Si O O O Si Si O O O O O Si O O Si O O Si O O O O Si O O Si O O O O Si O Si O O O Si Si O O Si O O O O O O O O O O O O O O O Hf O O O Hf O O O Hf O O Hf O Hf O O O O Hf O O O Hf O O Hf O O Hf Hf Hf O O O Hf O Hf O O O O O Hf Hf Hf Hf O O O Hf Hf O O Hf O O O Hf Hf Hf O Hf O O O O Po Po O Po Ce Ce O O O O O O Ce O O Po O O O O O Ce O", "tags": "001111000001101110010001101001100011101001111100110101001111100011011110122121111112121212212111211222211221211221212212121221111222122211212221111111111111111111111111", "positions_angstrom": [[3.377, 3.662, 6.133], [4.443, 4.417, 7.117], [6.977, 6.359, 9.266], [6.16, 2.129, 11.171], [10.08, 8.01, 15.114], [1.198, 5.844, 11.703], [4.053, 10.207, 8.581], [3.452, 9.07, 7.578], [10.32, 10.194, 5.946], [0.429, 7.787, 7.229], [9.6, 4.135, 7.444], [3.3, 8.916, 12.289], [5.034, 10.214, 9.87], [0.727, 4.237, 5.489], [1.426, 4.747, 12.923], [5.517, 1.237, 9.979], [0.734, 7.341, 11.462], [1.226, 7.245, 8.578], [0.24, 4.218, 8.563], [3.858, 2.498, 15.844], [5.361, 7.169, 7.061], [0.87, 9.965, 8.401], [9.397, 2.346, 5.455], [8.314, 6.893, 11.839], [0.567, 1.391, 10.346], [4.699, 8.564, 6.674], [8.047, 8.907, 7.662], [9.644, 3.925, 5.857], [10.428, 0.563, 9.076], [1.677, 8.519, 12.131], [9.057, 10.371, 9.713], [4.219, 6.012, 6.994], [7.773, 5.666, 8.088], [6.551, 6.678, 6.069], [0.517, 2.057, 11.874], [4.016, 5.518, 11.22], [9.922, 3.97, 9.946], [0.819, 9.331, 6.901], [4.984, 3.252, 11.236], [2.749, 7.837, 8.416], [1.814, 3.294, 6.335], [7.976, 7.207, 10.244], [4.131, 3.567, 18.229], [3.284, 9.985, 13.465], [7.686, 6.216, 15.206], [4.11, 5.942, 12.825], [6.019, 4.172, 6.724], [0.948, 5.666, 8.674], [7.895, 9.451, 9.07], [6.518, 9.505, 9.918], [9.992, 1.498, 7.823], [9.788, 7.561, 12.173], [1.41, 1.772, 5.925], [4.732, 4.462, 10.185], [2.364, 9.515, 6.45], [7.235, 5.285, 6.579], [3.977, 7.553, 12.747], [9.565, 2.773, 12.18], [0.591, 7.796, 9.948], [8.818, 3.773, 11.138], [6.047, 6.34, 15.27], [4.112, 3.984, 8.641], [5.928, 7.349, 8.589], [10.37, 1.303, 6.241], [6.173, 5.184, 9.993], [7.512, 2.923, 10.692], [1.483, 3.366, 7.933], [1.028, 3.93, 19.174], [4.122, 9.552, 11.047], [8.455, 5.236, 11.835], [5.372, 5.8, 13.861], [8.346, 4.826, 5.462], [7.882, 2.329, 16.037], [3.391, 5.34, 22.727], [10.39, 0.089, 22.724], [0.829, 0.195, 15.82], [6.89, 7.867, 22.537], [7.292, 1.499, 18.698], [5.426, 0.338, 15.769], [3.453, 7.718, 20.337], [1.992, 5.142, 16.799], [2.353, 1.06, 18.319], [8.562, 6.548, 20.893], [10.391, 3.866, 24.113], [9.154, 4.82, 17.196], [8.639, 2.572, 24.484], [6.982, 6.515, 18.63], [1.64, 1.202, 23.007], [5.241, 1.57, 20.835], [5.14, 7.824, 24.492], [3.391, 3.864, 24.109], [6.496, 4.089, 19.146], [5.142, 1.201, 23.007], [0.258, 4.932, 14.004], [1.505, 6.987, 20.766], [5.951, 7.97, 15.68], [3.389, 2.613, 22.523], [1.408, 6.037, 18.434], [4.838, 9.33, 20.658], [1.644, 5.012, 24.543], [3.39, 0.086, 22.721], [8.64, 6.458, 23.024], [1.64, 2.572, 24.477], [8.727, 1.308, 20.841], [0.071, 2.484, 20.244], [8.641, 10.269, 24.541], [10.391, 5.342, 22.731], [8.478, 5.294, 19.087], [10.389, 9.121, 24.119], [5.112, 5.549, 18.472], [3.242, 5.956, 19.208], [5.14, 2.571, 24.479], [10.383, 2.617, 22.526], [9.532, 1.235, 16.478], [5.141, 5.011, 24.542], [10.154, 7.909, 20.492], [10.381, 7.868, 22.538], [8.638, 7.826, 24.499], [9.992, 1.57, 18.425], [6.889, 2.615, 22.524], [7.114, 9.347, 18.2], [8.64, 1.205, 23.009], [7.007, 2.566, 20.385], [5.143, 6.453, 23.02], [6.892, 3.864, 24.112], [4.859, 0.517, 18.308], [5.146, 6.539, 20.867], [8.434, 9.144, 20.633], [8.664, 10.476, 19.171], [3.39, 9.12, 24.116], [6.892, 5.34, 22.729], [1.642, 10.267, 24.538], [1.33, 9.751, 17.875], [5.139, 10.267, 24.538], [1.638, 7.825, 24.491], [8.642, 5.013, 24.545], [3.586, 0.581, 19.963], [5.164, 9.28, 17.225], [6.891, 9.119, 24.118], [6.353, 1.238, 12.502], [1.641, 6.454, 23.021], [6.891, 0.087, 22.724], [3.388, 7.865, 22.535], [9.982, 6.666, 18.879], [0.809, 0.899, 12.957], [2.291, 3.197, 17.366], [8.457, 8.138, 16.383], [2.628, 9.355, 19.522], [9.131, 4.223, 15.259], [3.145, 0.599, 15.248], [5.8, 2.144, 17.097], [0.1, 9.637, 19.582], [7.271, 7.707, 12.742], [9.58, 9.782, 17.376], [4.771, 7.752, 18.503], [5.413, 5.471, 16.498], [8.745, 10.202, 12.689], [0.022, 9.585, 13.806], [1.45, 7.825, 17.669], [0.04, 2.775, 15.757], [6.945, 9.847, 13.414], [8.241, 9.94, 15.218], [1.695, 1.398, 20.867], [1.559, 3.289, 12.167], [3.215, 9.521, 16.621], [2.875, 5.167, 13.529], [6.584, 8.109, 20.234], [8.863, 3.741, 20.288]]}, "structure_after_r2SCAN": {"cell_angstrom": [10.5, 10.5, 30.0], "elements": "O Si Si Si O O O Si O O O Si Si O Si O Si Si Si O Si O O Si O O O Si Si O O O O O Si O O Si O O Si O O O O Si O O Si O O O O Si O Si O O O Si Si O O Si O O O O O O O O O O O O O O O Hf O O O Hf O O O Hf O O Hf O Hf O O O O Hf O O O Hf O O Hf O O Hf Hf Hf O O O Hf O Hf O O O O O Hf Hf Hf Hf O O O Hf Hf O O Hf O O O Hf Hf Hf O Hf O O O O Po Po O Po Ce Ce O O O O O O Ce O O Po O O O O O Ce O", "tags": "001111000001101110010001101001100011101001111100110101001111100011011110122121111112121212212111211222211221211221212212121221111222122211212221111111111111111111111111", "positions_angstrom": [[3.377, 3.662, 6.133], [4.443, 4.417, 7.117], [6.962, 6.334, 9.271], [6.053, 2.12, 11.385], [9.818, 7.794, 14.833], [1.283, 5.712, 11.604], [4.053, 10.207, 8.581], [3.452, 9.07, 7.578], [10.32, 10.194, 5.946], [0.429, 7.787, 7.229], [9.6, 4.135, 7.444], [3.378, 8.713, 12.19], [5.005, 10.046, 9.885], [0.727, 4.237, 5.489], [1.473, 4.616, 12.834], [5.32, 0.983, 10.493], [0.816, 7.22, 11.429], [1.226, 7.245, 8.578], [0.24, 4.218, 8.563], [3.584, 2.188, 15.44], [5.361, 7.169, 7.061], [0.87, 9.965, 8.401], [9.397, 2.346, 5.455], [8.308, 6.748, 11.879], [0.599, 1.352, 10.322], [4.699, 8.564, 6.674], [8.216, 8.846, 7.592], [9.644, 3.925, 5.857], [10.428, 0.563, 9.076], [1.735, 8.393, 12.137], [9.059, 10.378, 9.691], [4.219, 6.012, 6.994], [7.773, 5.666, 8.088], [6.551, 6.678, 6.069], [0.539, 1.916, 11.872], [3.972, 5.554, 11.079], [9.883, 3.892, 9.925], [0.819, 9.331, 6.901], [4.926, 3.273, 11.218], [2.749, 7.837, 8.416], [1.814, 3.294, 6.335], [7.929, 7.105, 10.309], [3.971, 3.295, 17.836], [3.653, 10.004, 13.074], [7.601, 5.805, 15.133], [4.11, 5.798, 12.705], [6.019, 4.172, 6.724], [0.948, 5.666, 8.674], [7.95, 9.482, 8.939], [6.548, 9.557, 9.688], [9.992, 1.498, 7.823], [9.846, 7.374, 12.084], [1.41, 1.772, 5.925], [4.726, 4.454, 10.136], [2.364, 9.515, 6.45], [7.235, 5.285, 6.579], [3.941, 7.396, 12.902], [9.592, 2.656, 12.166], [0.62, 7.787, 9.954], [8.796, 3.639, 11.131], [5.996, 6.053, 14.993], [4.112, 3.984, 8.641], [5.928, 7.349, 8.589], [10.37, 1.303, 6.241], [6.186, 5.114, 9.956], [7.449, 2.773, 10.792], [1.483, 3.366, 7.933], [0.845, 3.723, 18.789], [4.201, 8.989, 10.82], [8.445, 5.081, 11.867], [5.491, 5.519, 13.519], [8.346, 4.826, 5.462], [7.717, 2.234, 15.652], [3.172, 5.033, 22.205], [10.171, -0.218, 22.202], [0.552, -0.121, 15.425], [6.671, 7.56, 22.015], [7.092, 1.263, 18.194], [5.499, 0.088, 15.272], [3.196, 7.439, 19.802], [1.798, 4.839, 16.301], [2.143, 0.796, 17.769], [8.388, 6.253, 20.364], [10.172, 3.559, 23.591], [9.341, 4.554, 16.863], [8.42, 2.266, 23.962], [6.786, 6.282, 18.118], [1.422, 0.896, 22.484], [5.039, 1.301, 20.288], [4.921, 7.518, 23.97], [3.172, 3.558, 23.587], [6.344, 3.859, 18.65], [4.923, 0.895, 22.485], [0.279, 4.831, 13.87], [1.257, 6.727, 20.207], [5.882, 7.693, 15.353], [3.17, 2.307, 22.001], [1.092, 5.787, 17.84], [4.601, 9.082, 20.136], [1.426, 4.706, 24.021], [3.172, -0.22, 22.199], [8.422, 6.151, 22.502], [1.421, 2.265, 23.955], [8.494, 1.064, 20.356], [-0.13, 2.276, 19.796], [8.422, 9.962, 24.018], [10.172, 5.035, 22.209], [8.274, 5.072, 18.633], [10.171, 8.815, 23.597], [4.876, 5.305, 18.087], [2.95, 5.724, 18.628], [4.922, 2.264, 23.957], [10.164, 2.311, 22.004], [9.283, 1.004, 16.079], [4.922, 4.704, 24.02], [9.941, 7.682, 19.99], [10.163, 7.562, 22.016], [8.419, 7.519, 23.977], [9.795, 1.345, 18.004], [6.67, 2.308, 22.002], [6.89, 9.115, 17.779], [8.421, 0.898, 22.487], [6.809, 2.322, 19.89], [4.924, 6.147, 22.498], [6.673, 3.558, 23.59], [4.64, 0.294, 17.755], [4.899, 6.228, 20.29], [8.227, 8.884, 20.179], [8.454, 10.236, 18.753], [3.172, 8.814, 23.594], [6.674, 5.034, 22.207], [1.423, 9.961, 24.016], [1.101, 9.484, 17.411], [4.921, 9.96, 24.016], [1.419, 7.519, 23.969], [8.424, 4.706, 24.022], [3.372, 0.334, 19.468], [4.904, 9.032, 16.737], [6.672, 8.813, 23.596], [6.23, 1.533, 12.889], [1.422, 6.148, 22.499], [6.673, -0.22, 22.202], [3.17, 7.558, 22.013], [9.651, 6.62, 18.256], [0.84, 0.688, 12.873], [2.1, 2.95, 17.019], [8.257, 7.866, 16.126], [2.425, 9.108, 19.0], [9.128, 4.019, 14.94], [2.624, 0.471, 14.691], [5.603, 1.951, 16.633], [-0.081, 9.414, 19.15], [7.466, 7.607, 12.896], [9.374, 9.537, 17.001], [4.536, 7.514, 17.996], [5.182, 5.194, 16.111], [8.425, 10.366, 12.545], [-0.535, 9.374, 13.456], [1.29, 7.58, 17.118], [-0.067, 2.423, 15.323], [6.553, 10.016, 13.459], [8.043, 9.85, 14.966], [1.498, 1.132, 20.331], [1.597, 3.131, 12.142], [3.034, 9.347, 16.002], [2.937, 4.96, 13.434], [6.354, 7.87, 19.754], [8.646, 3.495, 19.809]]}, "run_times": ["melt and quench of 2 cells with the learned potential PET-MAD, 64 runs (168 atoms): 2,161 to 6,933 s each on 4 vCPUs (AMD EPYC, Intel Xeon).", "r²SCAN relaxation, 127 runs (168 atoms): 713 to 6,654 s each on 16 vCPUs (AMD EPYC, Intel Xeon).", "HSE06 single point, 4 runs (168 atoms): 959 to 1,657 s each on 16 vCPUs (AMD EPYC, Intel Xeon).", "r²SCAN relaxation, with no result as it passed its time limit: 21,604 s on 16 vCPUs (Intel Xeon)."]}